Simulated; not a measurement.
{"formula": "CaAg", "space_group": "Cmcm", "property": "orbital make-up of the electronic states", "method": {"name": "r²SCAN, with Löwdin's projections of the states", "program": "our DFT code", "known_error": "In our tests on 61 crystals, our DFT code and VASP agreed within 0.05 eV on a centre and 1 point on a share nine times in ten, but another choice of orbitals often changes a share by 10 to 60% of itself, and typically moves a centre by 0.1 eV, or by 0.3 for an early metal's d and 0.7 for a metal's p."}, "notes": ["Our DFT code projects the states on free atoms' orbitals, made orthogonal by Löwdin's method, and our own script averages over energy, so counts and shares are approximate.", "A shell's centre is the mean energy of the middle 80% of its filled states, over all its element's atoms, and its marks are the means around their 10% and 90% points. Its count includes its share of the bonds, so a formally empty shell has one too.", "Energies are from the Fermi level, and states are counted down to −12 eV. A shell may have gaps between its marks, so its centre is a mean and needn't be a level. Weight in a distant band can pull a mark far out, and the centre too.", "Densities of states are of both spins, and are converged to about 5%, except beside narrow peaks and in dips. Those at the Fermi level are averaged over about 0.1 eV, so beside a steep edge they take in its tail.", "The empty d shell of Ca is projected on for the shares, and not for the counts.", "The d shell of Ca is wide enough to take in part of the neighbours' states, so its weight at the Fermi level can be too high."], "caution": "Some of these results are doubtful; see the notes after them.", "values": {"filled_shells": {"Ag 4d": {"electrons_per_atom": 9.9, "centre_eV": -5.13, "lower_mark_eV": -5.7, "upper_mark_eV": -4.5}}, "states_at_the_fermi_level_per_eV_per_atom": 0.62, "mean_states_per_eV_per_atom_in_ranges_from_the_fermi_level": {"−1.5 to 0 eV": 0.35, "−0.3 to 0 eV": 0.51, "0 to 0.3 eV": 0.57, "0 to 1.5 eV": 0.74}, "shares_at_the_fermi_level_percent": {"Ca 3d": 46, "Ag 4d": 2, "the rest": 51}, "states_at_the_fermi_level_per_eV_per_atom_of_its_element": {"Ca 3d": 0.57, "Ag 4d": 0.029}}, "structure": {"cell": {"a": 4.102, "b": 11.287, "c": 4.63}, "sites": [["Ca", "4c", 0, 0.1416, 0.25], ["Ag", "4c", 0, 0.4267, 0.25]], "relaxed_in": "r²SCAN", "starting_structure": "a measured one from the Crystallography Open Database"}, "ground_state": {"method": "r²SCAN", "program": "our DFT code", "energy_above_hull_meV_per_atom": 0, "magnetic_order": "none"}, "notes_on_the_results": {"notes": ["Within 1.5 eV of the Fermi level the density of states, per eV and atom and averaged over about 0.1 eV, is highest (0.91) at the upper end of that range. Within 1.5 eV of the Fermi level it is lowest (0.20) at −1.20 eV.", "The rest of the states lies in shells that aren't named, such as most elements' outer s, or in no orbital, as between the atoms. At the Fermi level it is so large that the named shells are a poor description. Most metals' empty p shells aren't projected on, so their neighbours' counts and shares take in part of that weight."]}, "run_times": {"this_property": ["Our DFT code, r²SCAN single point with density of states, 2 runs (4 atoms, 648 k-points, 4,046-point k-mesh for the density of states): 9 to 12 s each on 16 vCPUs (AMD EPYC).", "Of these, the runs added for the analysis of the shells used 2.4 vCPU-minutes.", "Of these, the runs added for the analysis of the Fermi level used 3.2 vCPU-minutes."]}}